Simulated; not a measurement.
{"formula": "C2H5NO", "space_group": "R3c", "property": "orbital make-up of the electronic states", "method": {"name": "r²SCAN+rVV10, with Löwdin's projections of the states", "program": "our DFT code", "known_error": "In our tests on 61 crystals, our DFT code and VASP agreed within 0.05 eV on a centre and 1 point on a share nine times in ten, but another choice of orbitals often changes a share by 10 to 60% of itself, and typically moves a centre by 0.1 eV, or by 0.3 for an early metal's d and 0.7 for a metal's p."}, "notes": ["Our DFT code projects the states on free atoms' orbitals, made orthogonal by Löwdin's method, and our own script averages over energy, so counts and shares are approximate.", "A shell's centre is the mean energy of the middle 80% of its filled states, over all its element's atoms, and its marks are the means around their 10% and 90% points. Its count includes its share of the bonds, so a formally empty shell has one too.", "What a shell has below the lowest energy that is counted, as in the 2s bands of N, O and F, is left out, so its count can be short.", "Energies are from the valence-band top, and states are counted down to −12 eV. A shell may have gaps between its marks, so its centre is a mean and needn't be a level. Weight in a distant band can pull a mark far out, and the centre too.", "The shares of the highest filled and the lowest empty state are means over any states that are degenerate with them. Those within 0.3 eV can differ, since a flatter band nearby can outweigh that state.", "The rest of the states lies in shells that aren't named, such as most elements' outer s, or in no orbital, as between the atoms.", "The remaining notes are on the crystal's structure and ground state.", "In a crystal of molecules, the gap in r²SCAN+rVV10 was typically 35 to 45% narrower than by G₀W₀ in our tests."], "structure": {"cell": {"a": 11.392, "c": 12.476}, "sites": [["C", "18b", 0.0066, 0.3435, 0], ["C", "18b", 0.0131, 0.1999, 0.3358], ["H", "18b", 0.0921, 0.5154, 0.2653], ["H", "18b", 0.1105, 0.5621, 1.0036], ["H", "18b", 0.1795, 0.4254, 0.2478], ["H", "18b", 0.1788, 0.0413, 0.4045], ["H", "18b", 0.1762, 0.034, 0.2628], ["O", "18b", 0.0911, 0.4269, 0.7094], ["N", "18b", -0.0024, 0.2322, 0.6145]], "relaxed_in": "r²SCAN+rVV10", "starting_structure": "a measured one from the Crystallography Open Database"}, "values": {"filled_shells": {"C 2p": {"electrons_per_atom": 2.5, "centre_eV": -4.44, "lower_mark_eV": -6.7, "upper_mark_eV": -2.5}, "H 1s": {"electrons_per_atom": 0.6, "centre_eV": -5.15, "lower_mark_eV": -8.5, "upper_mark_eV": -2.9}, "O 2p": {"electrons_per_atom": 4.7, "centre_eV": -2.43, "lower_mark_eV": -6.4, "upper_mark_eV": -0.2}, "N 2p": {"electrons_per_atom": 4.1, "centre_eV": -4.6, "lower_mark_eV": -8.8, "upper_mark_eV": -0.4}}, "shares_within_0.3_eV_of_the_valence_band_top_percent": {"O 2p": 71, "N 2p": 15, "C 2p": 9, "H 1s": 1, "the rest": 3}, "shares_within_0.3_eV_of_the_conduction_band_bottom_percent": {"C 2p": 44, "O 2p": 17, "H 1s": 13, "N 2p": 13, "the rest": 13}, "shares_of_the_highest_filled_state_percent": {"O 2p": 72, "N 2p": 16, "C 2p": 9, "H 1s": 1, "the rest": 2}, "shares_of_the_lowest_empty_state_percent": {"C 2p": 41, "O 2p": 16, "H 1s": 15, "N 2p": 11, "the rest": 16}}, "ground_state": {"method": "r²SCAN+rVV10", "program": "our DFT code", "energy_above_hull_meV_per_atom": 61, "magnetic_order": "none"}, "notes_on_the_results": {"notes": ["The remaining notes are on the crystal's structure and ground state.", "Its volume ends 10% smaller and its cell's c ends 8% shorter than in the measured structure from which it began. The calculation leaves out thermal and zero-point expansion."]}, "run_times": {"this_property": ["Our DFT code, r²SCAN+rVV10 single point with density of states (54 atoms, 4×4×4 k-mesh, 7×7×7 k-mesh for the density of states): 59 s on 16 vCPUs (AMD EPYC)."]}}